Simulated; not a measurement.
{"formula": "Sr3O(CO4)", "space_group": "I4/mcm", "property": "point defect", "of": {"defect": "S on O's site", "site": ["O", "16l", 0.1182, 0.6182, 0.3328]}, "method": {"name": "HSE06 supercell at one k-point, with the atoms held where r²SCAN left them after a search in PBEsol, and corrected for its size", "program": "VASP 6.6.1, with our DFT code for the band gap and the permittivities, and pydefect 0.10.1 for the correction"}, "notes": ["An electron that might trap itself beside it wasn't sought. Only the nearest neighbours are listed, so longer bonds may be left out.", "The remaining notes are on the crystal's structure and ground state.", "The gap in r²SCAN is typically 20 to 30% too narrow, by our tests."], "caution": "Some of these results are doubtful; see the notes after them.", "values": {"host_band_gap_eV": 6.58, "stable_charges": [3, 2, 0, -2], "transition_levels": [{"charges": "+3/+2", "above_valence_band_eV": 0.51, "below_conduction_band_eV": 6.07}, {"charges": "+2/0", "above_valence_band_eV": 1.89, "below_conduction_band_eV": 4.69}, {"charges": "0/-2", "above_valence_band_eV": 5.39, "below_conduction_band_eV": 1.19}]}, "structure": {"cell": {"a": 6.816, "c": 10.023}, "sites": [["Sr", "4a", 0, 0, 0.25], ["Sr", "8h", 0.1814, 0.6814, 0], ["C", "4b", 0, 0.5, 0.25], ["O", "4c", 0, 0, 0], ["O", "16l", 0.1182, 0.6182, 0.3328]], "relaxed_in": "r²SCAN", "starting_structure": "a guess, made by putting other elements into a known structure and scaling its cell"}, "ground_state": {"method": "r²SCAN", "program": "our DFT code", "energy_above_hull_meV_per_atom": 71, "magnetic_order": "none"}, "notes_on_the_results": {"notes": ["Charges from +4 to −2 were calculated, in a supercell of 72 atoms whose images lie 9.6 Å apart. There, at one mean-value k-point, away from Γ, VASP relaxed 25 defect structures with PBEsol, and then, with r²SCAN, the best at each charge that the defect held. A relaxation stops, often at its first step in the second functional, once it is predicted to gain under 4 meV more in the first or 8 meV in the second, and that gain is counted. One that runs out of steps may have up to 50 meV left. The size correction (after Kumagai and Oba) uses a static permittivity of 13.6 to 17.1 by axis. Of two sites it is on the one that is lowest at a charge of 0, by 0.57 eV in PBEsol. Its other charges were started only there, and on another site its levels may differ.", "VASP then ran HSE06 on seven of the defect's structures and on the perfect cell, with the atoms held. Those are the states that were stable in r²SCAN or might become so, and the hybrid hasn't tested any other charge. The valence-band top is the perfect cell's highest level, moved by r²SCAN's step from its k-point to the true top, and the gap of 6.6 eV is HSE06's by our DFT code.", "As the Fermi level rises through the gap, the defect's charge goes from +3 to +2, then 0, then −2. (+3/+2) lies 0.51 eV above the valence-band top and 6.07 eV below the conduction-band bottom. (+2/0) lies 1.89 eV above the valence-band top and 4.69 eV below the conduction-band bottom. It takes more than one electron at once (negative U), and there the charge +1 lies 0.66 eV higher. (0/−2) lies 5.39 eV above the valence-band top and 1.19 eV below the conduction-band bottom. It takes more than one electron at once (negative U), and there the charge −1 lies 0.24 eV higher.", "Counting from the valence-band top, the study from r²SCAN's energies, in the same gap, has (+3/+2) at 0.69 eV; (+2/0) at 1.80 eV; (0/−2) at 5.33 eV.", "At a charge of 0, it has 1 C at 1.89 Å and 1 Sr at 2.74 Å, where O had 1 C at 1.41 Å and 1 Sr at 2.56 Å, and lies 0.4 Å off the site. At a charge of −2, it has 6 Sr at 2.59 to 2.96 Å, 4 O at 2.80 to 2.84 Å and 1 C at 2.88 Å, where O had 1 C at 1.41 Å, 3 O at 2.28 to 2.31 Å and 5 Sr at 2.56 to 2.85 Å, and lies 0.5 Å off the site, and one C atom has moved 1.1 Å away from the defect's site. At a charge of +2, it has 1 O at 1.67 Å, where O had 1 C at 1.41 Å (of which 1 C is now 2.81 Å away), and lies 1.4 Å off the site. At a charge of +3, with one unpaired electron and 79% of the atoms' spin on one S and one O, it has 1 O at 1.59 Å, where O had 1 C at 1.41 Å (of which 1 C is now 2.85 Å away), and lies 1.4 Å off the site.", "At a charge of +3, HSE06 leaves a force of 1.2 eV/Å, net of any in the perfect cell, on an atom, so that state might gain up to some tenths of an eV by relaxing.", "In the study in r²SCAN, the last hole at a charge of +3 is bound hardly more deeply, if at all, than one that traps itself in the perfect crystal, which gains 0.57 eV with its self-interaction avoided. So it may belong or pass to the host, and that charge may not be stable. HSE06 often makes so wide a gap too narrow, by a few tenths of an eV or, in the widest, by over 2 eV, so levels may lie further from one edge or both than is given, and one just inside the true gap may be missed."], "on_the_method": {"known_error": "This sort of defect wasn't checked systematically, but donors' levels deeper than 0.1 eV were 0.3 eV from measured ones on average, and anion vacancies' 0.5 eV."}}, "run_times": {"this_property": ["Our DFT code, r²SCAN single point (18 atoms, 75 k-points): 6 s on 4 vCPUs (Intel Xeon).", "Our DFT code, HSE06 single point with band energies (18 atoms, 3×3×3 k-mesh, bands at 2 k-points): 27 s on 16 vCPUs (AMD EPYC).", "Our DFT code, r²SCAN single point with band energies (18 atoms, 75 k-points, bands at 4 k-points): 13 s on 4 vCPUs (Intel Xeon).", "Our DFT code, r²SCAN DFPT Γ-point phonons, permittivity and Born charges with their ground state (18 atoms, 75 k-points, further k-points of its own for the field's response): 41 s on 16 vCPUs (Intel Xeon).", "pydefect, finite-size charge corrections, 36 runs: 2 to 4 s each on 4 vCPUs (AMD EPYC), summing to 86 s.", "Its runs, timed or not, include those on the perfect crystal, and the semilocal search for the defect's structures."]}}